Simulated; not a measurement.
{"formula": "ZrSnF6", "space_group": "P2/c", "property": "effective masses", "method": {"name": "r²SCAN+rVV10 without spin–orbit coupling or phonons, as the bare bands' conductivity masses, averaged over each edge's carriers at 300 K", "program": "The DFT code and BoltzTraP2 26.3.1", "known_error": "In our tests against HSE06 with spin–orbit coupling, r²SCAN's mean masses were 8% off for the electrons of 12 semiconductors and 13% off for the holes of nine, which were mostly too light."}, "notes": ["A carrier's mass is the harmonic mean over directions.", "The distance to the next band is the least at one k-point, among the states within 0.1 eV of the edge.", "Spin–orbit coupling on its heavy atoms can change the masses markedly.", "Coordinates of k are in the reciprocal axes of the conventional cell.", "The remaining notes are on the crystal's structure and ground state.", "The gap of a halide in r²SCAN+rVV10 is typically 25 to 35% too narrow, by our tests."], "caution": "The crystal's structure or ground state is in some doubt; see the notes after the results.", "structure": {"cell": {"a": 6.614, "b": 5.127, "c": 7.319, "beta": 120.01}, "sites": [["Zr", "2e", 0, 0.0201, 0.25], ["Sn", "2f", 0.5, 0.5294, 0.25], ["F", "4g", 0.1074, 0.1955, 0.0262], ["F", "4g", 0.2351, 0.3075, 0.4157], ["F", "4g", 0.3083, 0.1689, 0.8099]], "relaxed_in": "r²SCAN+rVV10", "starting_structure": "a measured one from the Crystallography Open Database"}, "values": {"electron_mass_mₑ": 1.5, "electron_masses_by_direction_mₑ": {"at 3° from c": 0.68, "at 3° from the normal to the bc plane": 2.1, "along b": 11}, "electron_mass_within_layers_mₑ": 1.0, "electron_density_of_states_mass_mₑ": 2.2, "effective_density_of_conduction_states_at_300_K_per_cm3": 8.2e+19, "conduction_bottom_at": "zone-boundary point k = (0.5, 0.5, 0)", "distance_to_the_next_conduction_band_eV": 0.19, "hole_mass_mₑ": 1.6, "hole_masses_by_direction_mₑ": {"at 15° from the normal to the bc plane": 1.0, "at 15° from c": 2.1, "along b": 2.6}, "hole_mass_within_layers_mₑ": 1.4, "hole_density_of_states_mass_mₑ": 1.7, "effective_density_of_valence_states_at_300_K_per_cm3": 5.3e+19, "valence_top_at": "zone-boundary point k = (0.5, 0.5, 0)", "distance_to_the_next_valence_band_eV": 0.43}, "ground_state": {"method": "r²SCAN+rVV10", "program": "dft", "energy_above_hull_meV_per_atom": 0, "magnetic_order": "none"}, "notes_on_the_results": {"notes": ["The remaining notes are on the crystal's structure and ground state.", "Only estimates put some other structures of this formula higher, so one may still be lower. They rest partly on a stored DFT result in the DFT code's r²SCAN, shifted by a fit to the scale of the DFT code's r²SCAN+rVV10, and partly on a structure that a learned potential relaxed, and DFT didn't."]}, "run_times": {"this_property": ["r²SCAN+rVV10 single point with band energies, 5 runs (16 atoms, 48 k-points): from 5 s (bands at 78 k-points) to 28 s (bands at 320 k-points) on 16 vCPUs, summing to 79 s.", "BoltzTraP2, band interpolation and Boltzmann transport (16 atoms, 5 bands, 583 irreducible k-points): 4 s on 4 vCPUs (AMD EPYC).", "Together these used 21 vCPU-minutes."]}}